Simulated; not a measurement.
{"formula": "NiZnGe", "space_group": "F-43m", "property": "plasma frequency and Fermi velocity", "method": {"name": "r²SCAN", "program": "The DFT code and BoltzTraP2 26.3.1", "known_error": "In our tests on 28 metals, its plasma frequencies missed the measured ones by 13% in the median and were mostly too high, most of all in the magnets Fe and FeSn, at 1.7 and 2.6 times the measured."}, "notes": ["BoltzTraP2 interpolated the bands from 165 irreducible k-points. The sums over the Fermi surface are at 300 K, without spin–orbit coupling. The plasma frequency is Drude's, unscreened. All electrons are taken to have one mean free path λ, which isn't calculated. Correlations that make electrons heavier are left out."], "caution": "The crystal's structure or ground state is in some doubt; see the notes after the results.", "structure": {"cell": {"a": 5.592}, "sites": [["Ni", "4a", 0, 0, 0], ["Zn", "4c", 0.25, 0.25, 0.25], ["Ge", "4d", 0.75, 0.75, 0.75]], "relaxed_in": "r²SCAN", "starting_structure": "a calculated one from the Open Quantum Materials Database"}, "values": {"plasma_frequency_eV": 8.16, "rms_fermi_velocity_1e5_m_per_s": 9.46, "resistivity_times_mean_free_path_1e-16_ohm_m2": 7.04}, "ground_state": {"method": "r²SCAN", "program": "dft", "energy_above_hull_meV_per_atom": 49, "magnetic_order": "none"}, "notes_on_the_results": {"notes": ["On their own k-mesh, these sums have 0.41 states per eV and atom at the Fermi level.", "The remaining notes are on the crystal's structure and ground state.", "Another structure of this formula, one built by analogy with a form of MgNiGe, in space group Pnma, lies 29 meV per atom below the crystal."]}, "run_times": {"this_property": ["r²SCAN single point with band energies, 3 runs (3 atoms, 1,024 k-points): from 5 s (bands at 165 k-points) to 11 s (bands at 320 k-points) on 4 vCPUs, summing to 22 s.", "BoltzTraP2, band interpolation and Boltzmann transport, 2 runs (3 atoms, 3 bands): 8 s (72 irreducible k-points) and 12 s (165 irreducible k-points) on 4 vCPUs (Intel Xeon).", "Together these used 2.8 vCPU-minutes."]}}